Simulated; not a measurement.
{"subject": "Diffusion of one Ta adatom on Si(100)-(2×1), with one OH and one H on each dimer, and every OH on the same side of the row", "series": ["Adatoms on Si(100)-(2×1), with one OH and one H on each dimer, and every OH on the same side of the row, in which the adatom changes"], "substrate": "The cell has H₂₄O₄Si₅₆ and one adatom, in 10.87 × 10.87 Å at 90°, and is 26.5 Å high. The slab was cut from the bulk crystal, with 7 atomic layers and an H-capped back. The lowest 2 layers and their H are held. The best arrangements from annealing with the learned potential PET-MAD-S were at most 0.01 eV lower in DFT. Its lattice constants are r²SCAN+rVV10's. The clean slab was relaxed in each semilocal method, also from one random shake, which found nothing lower by over 0.02 eV.", "method": {"r²SCAN+rVV10": "Plane-wave PAW in the DFT code, with a cutoff of 570 eV (the middle of a smooth one), 2 × 2 k-points shifted off Γ, Gaussian smearing of 0.01 eV extrapolated to zero, and a dipole correction. Spin is collinear, with a free moment. Each site and saddle is converged to 0.03 eV/Å on DFT's own forces, and each saddle's DFT curvature along its path is negative or nearly zero, unless a doubt says otherwise. Forces had an SCF tolerance of 1e-6 eV an atom, which is looser than the default. Each energy had the default, and the program's search for lower electronic states.", "rev-vdW-DF2": "Converged in the same way in the same cell, with a cutoff of 510 eV. Its points began at r²SCAN+rVV10's, and it had no search of its own for other sites or paths.", "PBEsol": "Converged in the same way in the same cell, with a cutoff of 510 eV. Its points began at r²SCAN+rVV10's, and it had no search of its own for other sites or paths.", "HSE06+D3(BJ)": "Single points on r²SCAN+rVV10's structures, at 510 eV, with the search for lower electronic states. D3 has its published weights, under which its coefficients can jump along a path, so the barriers are HSE06's without it. Only each route's highest saddle was repeated.", "search": "The learned potential PET-MAD-S v1.6.0, corrected to this case's 590 r²SCAN+rVV10 points, proposed the structures. From 25 unlike places it found 42 sites and traced 205 paths between sites. Exchange with the surface's atoms isn't covered. Every energy here is DFT's, but which sites a saddle joins, and the stability of each point in other directions, rest on that corrected potential. Two uncorrected potentials also relaxed starts on and between the surface's caps. DFT tried 4 proposals of theirs, which gave a site under the lowest until then. Routes that stop at a minimum beneath the surface weren't sought.", "left_out": "The energies have no zero-point or thermal part, and no spin–orbit coupling. The cell is neutral, and the surface has no defects but those named."}, "known_errors": ["Against 87 measured barriers on flat faces, mostly of metals, r²SCAN+rVV10's median error is 26% (0.08 eV), more often too high than too low, which misses our mark of 20%. Between cases that share an adatom or a substrate and differ by over 0.1 eV, it has the right order in 169 of 186 pairs, with a mean error of 47% of the mean difference. The measurements have errors too, and those of different laboratories sometimes differ severalfold. Only 9 of them aren't on metals (Ge(001), Si(001), TiO2(110), graphene), and there the median error is 31% (0.09 eV), or 26% in PBEsol.", "Against 26 measured adsorption energies of metal atoms, nearly all on metals, r²SCAN+rVV10's median error is 26% (0.53 eV; always guessing the measured median gives 15%), and it binds too strongly in 21. That misses our mark of 10%.", "A harder search from other starts, begun on another potential, was made for 19 random cases of this sort (4 slower ones, on the less symmetric faces above all, had not ended, and may do worse). It changed 1 of 18 barriers by over 0.03 eV (+0.12 eV), and 3 more had a value in only one of the searches. Rearranged structures are only met by chance, and it met one over 0.1 eV below the usual search's lowest in 4 of those cases. In one its lowest site was 0.1 eV (3%) lower.", "Thicker or wider slabs of this sort weren't tried with an adatom."], "meanings": "An adsorption energy is from the clean slab and the free atom, and is negative where the atom binds. A barrier for hopping is the highest saddle on the lowest route that was found from the adatom's lowest site to a copy of it, less that site's energy. A structure counts as rearranged, and not as a site, if an atom of the slab has left its place, or if the adatom lies over 2 Å below where it would touch the slab from above (by covalent radii). The capping O isn't counted in that height, so a site may lie between the caps or under them. At a site no such O has come off the slab. Hydrogen isn't counted in that height, and at a site the hydrogens may have turned, and one may have left its atom, by up to 4.2 Å.", "doubts": ["Some of these results are doubtful; see the notes after them."], "energies_eV": {"adsorption energy": {"r²SCAN+rVV10": -5.701, "rev-vdW-DF2": -5.706, "PBEsol": -6.43, "HSE06+D3(BJ)": -5.472}, "adsorption energy in the rearranged structure": {"r²SCAN+rVV10": -7.399}}, "not_found": ["r²SCAN+rVV10 has no barrier for hopping in the easiest direction, as its search ended with no route whose site and highest saddle it had both matched to converged ones."], "agreement_between_methods": ["The adsorption energy spans 0.958 eV among these 4 methods, or 16% of their mean size.", "They agree on the sign of each energy that more than one of them gives."], "sites_and_saddles_in_r²SCAN+rVV10": {"lowest site": {"nearest_neighbours_A": "1 H at 1.78, 1 O at 1.88, 1 Si at 2.41, 1 Si at 2.61", "height_over_the_clean_slab's_outermost_atom_A": -1.83, "most_displaced_atom_of_the_slab_but_any_H_that_keeps_its_bond": "H, by 3.21 Å, with its neighbours 1 Ta at 1.78 Å", "adatom's_Hirshfeld_moment_muB": 0.37, "cell's_moment_muB": 1.0, "highest_filled_and_lowest_empty_level_at_the_sampled_k_points_from_the_vacuum_eV": {"r²SCAN+rVV10": [-4.42, -3.94], "HSE06+D3(BJ)": [-4.58, -3.81]}, "atoms_around_the_adatom_A": "Ta 0.00 0.00 0.00; H 0.39 1.24 1.22; O -0.54 -1.59 0.85; Si 0.86 -1.21 -1.90; Si 2.60 0.07 0.23; Si -0.18 -2.73 -0.38; Si -1.94 1.73 -1.09; Si -0.65 0.34 -2.77; H 2.49 0.86 2.32; O 3.21 0.68 1.71; H -0.78 3.50 1.38; Si -1.15 3.71 -0.05; H -3.66 0.44 1.32; Si -3.90 0.85 -0.09; Si 3.47 1.63 -1.37"}, "rearranged structure": {"energy_over_the_lowest_site_eV": -1.698, "nearest_neighbours_A": "1 H at 1.75, 1 H at 1.76, 1 O at 1.90, 1 O at 1.91", "height_over_the_clean_slab's_outermost_atom_A": -0.07, "most_displaced_atom_of_the_slab_but_any_H_that_keeps_its_bond": "H, by 3.39 Å, with its neighbours 1 Ta at 1.75 Å", "adatom's_Bader_charge_e": 2.11, "adatom's_Hirshfeld_moment_muB": 0.79, "cell's_moment_muB": 1.0, "highest_filled_and_lowest_empty_level_at_the_sampled_k_points_from_the_vacuum_eV": {"r²SCAN+rVV10": [-4.79, -3.93]}, "atoms_around_the_adatom_A": "Ta 0.00 0.00 0.00; H -1.15 1.14 -0.66; H -0.02 0.05 1.76; O -0.89 -1.62 -0.43; O 1.62 0.90 -0.43; Si 2.17 0.53 -1.98; Si -0.57 -2.20 -1.96; Si 0.34 -0.39 -3.20; H -1.24 3.91 -0.54; H -3.97 1.19 -0.54"}}, "clean_surface": {"band_edges_on_a_Γ_centred_2x2_mesh_from_the_vacuum_eV": {"r²SCAN+rVV10": [-4.86, -3.55], "HSE06+D3(BJ)": [-5.15, -3.41]}, "the_same_at_the_k_points_of_the_adatom's_runs,_which_can_miss_the_edges": {"r²SCAN+rVV10": [-4.92, -3.38], "HSE06+D3(BJ)": [-5.21, -3.23]}}, "free_atom": {"moment_muB": {"r²SCAN+rVV10": 3.0, "rev-vdW-DF2": 3.0, "PBEsol": 3.0, "HSE06+D3(BJ)": 3.0}}, "notes_on_the_results": {"doubts": ["The search in r²SCAN+rVV10 stopped at its limit of paths or time, with rival routes untraced, so a barrier may be too high.", "The search met a structure in which the atom has gone beneath the surface, or displaced or reacted with its atoms, and which is 1.70 eV lower in r²SCAN+rVV10. So any barriers are those of a metastable adatom, and the barrier to that structure, which wasn't calculated, may be lower.", "At the lowest site one O–H bond has gone from 0.96 to 3.00 Å, with that H 1.78 Å from the adatom. So the adsorption energy includes a partial or whole reaction with the surface, and a hop may break and remake such bonds."]}, "run_times": ["r²SCAN+rVV10 relaxation of a clean slab (84 atoms): 84 s on 16 vCPUs (AMD EPYC).", "search for sites and paths on the learned potential PET-MAD-S v1.6.0 (85 atoms): 5,756 s on 8 vCPUs (AMD EPYC).", "r²SCAN+rVV10 single points that steer the search in the DFT code, 70 runs (85 atoms): 57 to 637 s each on 16 vCPUs (AMD EPYC, AMD EPYC 9755, Intel Xeon).", "search for sites and paths on the learned potential PET-MAD-S v1.6.0, corrected to the DFT points so far, 18 runs (85 atoms): 3,690 to 16,143 s each on 16 vCPUs (AMD EPYC, Intel Xeon).", "r²SCAN+rVV10 points that settle a minimum, and its search for lower states, in the DFT code, 13 runs (85 atoms): 277 to 1,512 s each on 16 vCPUs (AMD EPYC, Intel Xeon).", "r²SCAN+rVV10 points that settle a saddle, and its search for lower states, in the DFT code, 15 runs (85 atoms): 173 to 751 s each on 16 vCPUs (AMD EPYC, Intel Xeon).", "search for sites between the caps, on the learned potential PET-MAD-S v1.6.0 (85 atoms): 334 s on 16 vCPUs (AMD EPYC).", "search for sites between the caps, on the learned potential PET-OMat-S v1.0.0 (85 atoms): 205 s on 16 vCPUs (Intel Xeon).", "r²SCAN+rVV10 single points that steer the search in the DFT code, 66 runs (85 atoms): 12 to 30 s each on one H100.", "r²SCAN+rVV10 points that settle a saddle, and its search for lower states, in the DFT code, 17 runs (85 atoms): 25 to 161 s each on one H100.", "r²SCAN+rVV10 points that settle a minimum, and its search for lower states, in the DFT code, 13 runs (85 atoms): 45 to 90 s each on one H100.", "r²SCAN+rVV10 single point of a clean slab, with the search for lower states, in the DFT code (84 atoms): 50 s on 16 vCPUs (AMD EPYC).", "r²SCAN+rVV10 states of a free atom in the DFT code (1 atoms): 64 s on 8 vCPUs (AMD EPYC).", "r²SCAN+rVV10 single point of a clean slab, for its band edges, in the DFT code (84 atoms): 11 s on one H200.", "rev-vdW-DF2 relaxation of a clean slab, 2 runs (84 atoms): 27 to 84 s each on 16 vCPUs (AMD EPYC).", "rev-vdW-DF2 points that settle a minimum, and its search for lower states, in the DFT code, 2 runs (85 atoms): 44 to 77 s each on one H100.", "PBEsol relaxation of a clean slab, 2 runs (84 atoms): 25 to 59 s each on 16 vCPUs (AMD EPYC, Intel Xeon).", "PBEsol points that settle a minimum, and its search for lower states, in the DFT code, 2 runs (85 atoms): 40 to 72 s each on one H100.", "rev-vdW-DF2 single point of a clean slab, with the search for lower states, in the DFT code (84 atoms): 55 s on 16 vCPUs (AMD EPYC).", "rev-vdW-DF2 states of a free atom in the DFT code (1 atoms): 44 s on 8 vCPUs (AMD EPYC).", "PBEsol single point of a clean slab, with the search for lower states, in the DFT code (84 atoms): 62 s on 16 vCPUs (AMD EPYC).", "PBEsol states of a free atom in the DFT code (1 atoms): 22 s on 8 vCPUs (AMD EPYC).", "HSE06+D3(BJ) single point of a clean slab, with the search for lower states, in the DFT code (84 atoms): 31 s on one H100.", "HSE06+D3(BJ) states of a free atom in the DFT code (1 atoms): 63 s on 8 vCPUs (AMD EPYC).", "HSE06+D3(BJ) single point of a clean slab, for its band edges, in the DFT code (84 atoms): 13 s on one H100.", "HSE06+D3(BJ) single points, with the search for lower states, in the DFT code (85 atoms): 30 s on one H100."]}